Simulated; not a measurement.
{"formula": "CdNi(SO4)2", "space_group": "P-3m1", "property": "refractive index and optical absorption", "method": {"name": "r²SCAN+U by independent particles, moved to HSE06's gap, without excitons, local fields, phonons or spin–orbit coupling", "program": "dft", "known_error": "We have no test on magnets, and in our tests on 54 other crystals with direct gaps over 1.2 eV, it missed the refractive index measured below the gap by 3% on average."}, "notes": ["In a magnet one shift for all transitions is crude, and those within an ion's own shell, which colour many such crystals, are missing.", "The onsets share the error of HSE06's gap. In our tests on 44 magnetic insulators of 3d metals, HSE06 missed the measured gap, mostly an edge of absorption, by 0.7 eV on average, and was usually too wide.", "The remaining notes are on the crystal's structure and ground state.", "In our tests on oxides of divalent Mn or Ni, the gap in r²SCAN with a U was mostly too narrow, by up to 1.8 eV.", "r²SCAN+U can choose the wrong magnetic order, or give one to a crystal that really has none."], "caution": "Some of these results are doubtful; see the notes after them.", "values": {"refractive_index_at_long_wavelengths": 1.7, "electronic_permittivity": 2.87, "refractive_index_at_589_nm": 1.71, "refractive_index_at_589_nm_by_polarisation": {"across c": 1.7, "along c": 1.73}, "birefringence_at_long_wavelengths": 0.026, "birefringence_at_589_nm": 0.028, "abbe_number": 61, "onset_of_direct_absorption_at_1_per_μm_eV": 5.49, "onset_above_band_gap_eV": 0.33, "onset_of_direct_absorption_at_10_per_μm_eV": 5.76, "direct_absorption_at_589_nm_per_μm": 0, "efficiency_of_an_ideal_solar_cell_0.5_μm_thick_by_direct_absorption_percent": 0.0}, "structure": {"cell": {"a": 5.098, "c": 6.394}, "sites": [["Cd", "1a", 0, 0, 0], ["Ni", "1b", 0, 0, 0.5], ["S", "2d", "1/3", "2/3", 0.2124], ["O", "2d", "1/3", "2/3", 0.9852], ["O", "6i", 0.1741, 0.8259, 0.2882]], "relaxed_in": "r²SCAN+U (U = 2.4 eV on Ni)", "starting_structure": "a calculated one from the Alexandria database"}, "ground_state": {"method": "r²SCAN+U", "program": "dft", "energy_above_hull_meV_per_atom": 70, "magnetic_order": "antiferromagnetic"}, "notes_on_the_results": {"notes": ["Every transition is moved up by 1.26 eV, which makes the least direct gap 5.35 eV, as in HSE06. The band gap in HSE06 is 5.16 eV, and without phonons nothing is absorbed between the two.", "The transition across r²SCAN+U's least direct gap is forbidden or nearly so: its Kane energy 2|p|²/m is under 0.01 eV. The first transition at that point whose mean Kane energy is 1 eV or more lies 1.86 eV higher.", "The polarisations' onsets lie close together: their spread, from where one reaches 1 per μm to where all do, is 0.05 eV.", "Up to 12 eV, the mean ε₂, smoothed by 0.1 eV, has peaks of 0.99 at 6.0 eV and 1.3 at 7.6 eV.", "The order of its spins splits polarisations that the given structure makes alike, so the spread of the onsets is unsure, and the birefringence may owe something to that order."]}, "run_times": {"this_property": ["HSE06 single point with band energies (24 atoms, 30 k-points, bands at 5 k-points, spin-polarised): 38 s on 16 vCPUs (AMD EPYC).", "r²SCAN+U single point with independent-particle optics (24 atoms, 144 k-points, 174 bands, k·p interpolation between the k-points, spin-polarised): 41 s on 16 vCPUs (AMD EPYC).", "r²SCAN+U single point with independent-particle optics (24 atoms, 144 k-points, 1 k-point for the optics, 50 empty bands, spin-polarised): 21 s on 16 vCPUs (AMD EPYC).", "Together these used 27 vCPU-minutes."]}}